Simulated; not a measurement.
{"formula": "Na4PdP2S8", "space_group": "P-1", "property": "band gap", "method": {"name": "HSE06, without phonons or spin–orbit coupling, but for the values that name the coupling", "program": "dft", "known_error": "In our tests on nine compounds of Pd, Pt or Ir without moments, none an oxide, fluoride or chloride, HSE06 missed the measured gap by 0.3 eV on average, either way."}, "notes": ["HSE06's band edges were sought on its k-mesh, at points where the ground state's bands lie at or near their edges, and where its own levels pointed to a narrower gap. So a place that symmetry doesn't fix is usually taken from those bands, and is only rough.", "Coordinates of k are in the reciprocal axes of the conventional cell."], "structure": {"cell": {"a": 5.997, "b": 6.96, "c": 8.129, "alpha": 89.21, "beta": 87.77, "gamma": 88.42}, "sites": [["Na", "2i", 0.2514, 0.8288, 0.5532], ["Na", "2i", 0.2602, 0.398, 0.1379], ["Pd", "1a", 0, 0, 0], ["P", "2i", 0.1848, 0.2807, 0.7247], ["S", "2i", 0.1406, 0.7952, 0.2087], ["S", "2i", 0.2449, 0.5475, 0.8061], ["S", "2i", 0.2539, 0.2372, 0.4832], ["S", "2i", 0.3412, 0.0728, 0.8686]], "relaxed_in": "r²SCAN", "starting_structure": "a calculated one from the Open Quantum Materials Database"}, "values": {"band_gap_eV": 2.74, "gap_type": "indirect", "valence_top_at": "near k = (0.28, −0.02, 0.08)", "conduction_bottom_at": "near k = (0.5, 0.12, −0.05)", "least_direct_gap_eV": 2.77, "least_direct_gap_at": "near k = (0.45, −0.12, 0.11)", "band_gap_with_spin_orbit_eV": 2.74}, "ground_state": {"method": "r²SCAN", "program": "dft", "energy_above_hull_meV_per_atom": 0, "band_gap_eV": 1.85, "magnetic_order": "none"}, "notes_on_the_results": {"notes": ["At their nearest, the two edges' k-points lie 0.25 Å⁻¹ apart.", "Spin–orbit coupling doesn't change the gap in r²SCAN on this structure, and so is taken not to change HSE06's."]}, "run_times": {"this_property": ["HSE06 single point with band energies (15 atoms, 36 k-points, bands at 10 k-points): 24 s on 16 vCPUs (AMD EPYC).", "r²SCAN+SOC single point with band energies (15 atoms, 32 k-points, with a search for the band edges over many further k-points): 22 s on 16 vCPUs (AMD EPYC).", "Together these used 12 vCPU-minutes.", "Of these, the runs added for a study of the band edges with spin–orbit coupling (methods run: r²SCAN+SOC) used 5.9 vCPU-minutes.", "A calculation may also rest on runs that weren't added for it."]}}